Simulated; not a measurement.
{"film": "Cu", "face": "Cu(111)", "precursor": "[Cu(Me-amd)]2", "co_reactants": ["H2O"], "abbreviations": {"HMe-amd": "N,N'-dimethylacetamidine, C4H10N2", "Me-amd": "N,N'-dimethylacetamidinate, C4H9N2"}, "about": "A calculated cycle of thermal atomic layer deposition (ALD), in growth on one face of the film itself, so it says nothing of nucleation on another material. Its values are calculated, and use a measurement only where they say so. The precursor and the process may never have been tried, and volatility wasn't calculated. * marks an adsorbed species, (g) a gas and (s) a solid. Formulas show which atoms are joined, and no multiple bonds.", "caveat": "In rev-vdW-DF2's tests of this slab with Cl, CO and an adatom, a finer k-mesh than the energies' moved an energy of adsorption by up to 0.02 eV (1.4%), a wider cell (where the site was the same) by 0.03 eV (2.2%), and more held layers by 0.04 eV (3.0%), where the percentages are of those energies' mean size.", "series": ["Thermal ALD on Cu(111) with H2O, in which the metal's precursor changes", "Thermal ALD on Cu(111) from [Cu(Me-amd)]2, in which the co-reactant changes", "Thermal ALD from [Cu(Me-amd)]2 and H2O, in which the film or its face changes"], "conditions": "[Cu(Me-amd)]2 at 10 Pa for 2 s, then H2O at 100 Pa for 10 s, each followed by 5 s in vacuum. Single Cu(Me-amd) units are in equilibrium with larger molecules, which are taken to land as such units with no barrier.", "method": {"slab": "The slab was cut from the crystal at rev-vdW-DF2's lattice (a = 3.608 Å), and is 6.2 Å thick, with its lowest 50% of atoms held.", "dft": "Plane-wave PAW DFT in our DFT code. Each adsorbed fragment and each step was calculated alone on a slab about 11 to 14 Å wide. Learned potentials proposed poses and paths, and rev-vdW-DF2 gave the structures and the adsorbates' harmonic vibrations. r²SCAN+rVV10, optB88-vdW and RPBE are single points on those. optB88-vdW is close kin to rev-vdW-DF2, so their agreement shows little. RPBE has no dispersion, and can leave a molecule unbound on those structures, which acts as a false barrier to its landing, so its kinetics means little for bulky precursors.", "network": "The steps were listed by rule: the loss of each ligand, the scissions of small fragments, chosen transfers of H and of ligands, and the ways to volatile products. A step outside that list may be faster. A metal complex or silane that any of our cycles doses is taken only in the pose in which it lands, even where a step makes it on the face. Some have a form that is lower by 0.2 to about 2 eV, so such a step can be far too slow. A larger ligand breaks down only by the one or two routes that a rough search with the learned potential PET-MAD found easiest, and takes H in one order. That choice matters: for one Ru precursor, adding other cycles' carbon fragments cut the growth 7 to 600 times, and the precursor's own deposition thousands of times.", "rates": "Harmonic transition-state theory, on the adsorbates' own modes less a saddle's lowest, with those under 50 cm⁻¹ raised to that, and ideal gases with their full entropy. There's no tunnelling, and equivalent paths count once. Diffusion and a molecule's landing in its adsorbed state are assumed to have no barrier. An atom joins or leaves a solid, with no barrier, as a bare adatom. On a flat face a lone one usually lies well above the solid, so the last ligand may leave more easily at a real step or island. A metal atom can also do so with one of the face's O, as at a kink, and in a further run with one halogen. Either can give etching, which may or may not be real. Where DFT's layers of a compound film's own elements, or of Al or Zn, gather into islands, atoms also pass straight between those and the solids, which can speed etching as well as growth, though a step's values are a lone adatom's. Other atoms first have to leave theirs.", "simulation": "Our own mean-field rate equations, with 15 sites a nm² and nothing fitted to measurements, ran from the clean face for up to 100 cycles. Residues can go on building up for thousands, so even a growth that isn't marked as still changing may later fall, or stop. By-products never return, one with a metal, Si or B but no C or H leaves no faster than its vapour pressure in that functional allows (where it isn't also a reactant, and the calculated solids and 100 Pa of O2 can make it up; RPBE's is often many powers of ten above the others', and can give false etching), and the face keeps its structure. In a cycle, residues stay on top and block the face, and a solid that their chemical potentials favour is only noted. The precursor was also run by itself, on the steps that all its cycles on this face share, and once more with its metal's carbides, nitrides, oxides and phosphides free to grow and one atomic layer of the film within reach. Any carbon of its own can also become graphite, with no barrier, in a third such run, and in no other. In those three its own O, and its N except on a nitride, are crowded as its other fragments are. No other solid has a surface of its own, so the model can miss the growth of an oxide that ends a real window. The cycles ended sooner only where they repeated exactly, or were very slow to integrate. Any others are marked as still changing if their deposit varied by over 5% plus 0.005 atoms a nm² in the last 30, unless they swing. A swing's mean can depend on the time steps. Bare foreign adatoms that are under 1e-20 a site name no solid, unless the face also holds islands of them, or bare carbon chains.", "crowding": "A fragment's binding weakens as in DFT's layers of it, or of one with the same two or more atoms other than H, and steeply beyond the densest, which a small cell can make too sharp for a large ligand. Any other, and NH3, is raised by the layer's spreading pressure times its van der Waals footprint, and if it's volatile by at most its binding. Any attraction in DFT's layers is left out, unless single atoms gather into islands. A gas with a calculated vapour pressure counts as volatile above 1e-4 Pa, a sharp switch that can itself start or stop the growth. Only this cycle's own layers lend their curves, so another cycle on this face may crowd the same fragment differently. A molecule that may lie on top of the layer takes almost no room, so one that evaporates slowly can pile up past a layer. A metal complex's saddle is raised as its reactants are, and any other by the mean of its two sides. There are no hydrogen bonds between unlike species, so NH3 and H2O are hindered too much. In 5678 of our rev-vdW-DF2 calculations of a fragment or a saddle in a layer of another, made after this rule was chosen, the mean rise was 0.52 eV, and 0.80 eV by this rule, whose mean error was 0.50 eV (77% of the rises' mean size). 40% of those layers were of O, CO, Cl or F, and 75% on pure metals. A full layer can jam, since a step's products need their whole size in it, which can give a false lack of growth. Growth can be very sensitive to those sizes: making one residue 7% smaller cut one cycle's a hundredfold, and giving fragments that differ only in H their own sizes, in place of one, moved some onsets by over 200 K, in several functionals alike. The model also assumes that H crowds only H, that bare metal atoms crowd only each other, that a co-reactant's own O, N, halogen, Si, B, Al or Zn species crowd only each other (but for O beside a halide or oxide precursor), and that all the rest crowd each other. In DFT's layers those groups do crowd each other. The assumption stands in for a real layer's defects and for reactions on top of it, so the groups' amounts can add up to more than a real face holds. One further run has a single group. Where a layer was calculated in two cells, and its lone fragment binds more strongly in the wider one than in the narrower, that gain is left out, as is any smaller repulsion."}, "checks_against_measurements": ["This model missed our pass mark against published processes (70% of each outcome right, and temperatures within 50 K, better than guessing their median and 75% in order). So did an earlier version, whose cases guided its changes. It ran at its own doses, on flat faces, and is fitted to no case, but wasn't built blind to any. Growth counted, self-limited or not, at any temperature that the paper tried, unless one foreign solid stayed favoured. The figures are rev-vdW-DF2's. Its new cases are too few for a pass. Of 6 processes that grew the metal, it grew it in 3, but all of those are just old cases with one more dose. In 6 that grew an oxide or a nitride, it grew no metal, but nothing else either. For 7 precursors, its temperatures of decomposition were a mean 219 K from the published ones (42% of the absolute temperature; +162 K with its sign), or 120 K (23%; +40 K) if their carbon can become graphite, against 85 K for guessing their median. Many of the published ones are only upper bounds, and one is disputed. On the old cases, which are no test of the changes, it grew the metal in 19 of the 24 that did (RPBE in 4, and rev-vdW-DF2 in 2 if every adsorbate crowds every other), and wrongly in 3 of the 11 that didn't. It was off by 78 K (16%; +58 K) in 18 lowest reported temperatures of growth, against 47 K for guessing, and by 267 K (50%; +255 K) in 8 of decomposition, or 126 K (24%; +37 K) with graphite, against 86 K. Temperatures outside 50 to 650 °C count as those ends, and without graphite 9 of the 15 precursors didn't decompose below 650 °C. Most of the processes that grew the metal burn the ligands of Ru, Rh or Ir, and none confirms the model's growth from a chloride, or of a silicide or an aluminide.", "The model also missed our pass mark on published processes for Co, Cu, Ni, Pt, W and four nitrides, with no silicide or aluminide among them. They were listed beforehand, but the model was then changed after runs on closely related cycles, and a few weren't calculated. In rev-vdW-DF2 it grew the metal in 13 of 15 that did (7 if every adsorbate crowds every other, and 4 in RPBE), though two of those were only a Cu precursor's own decomposition. The count stayed at 13 until more of nitrogen's steps were added, which made it 14, but that came after these results had been seen, so the gain is no test. It grew the metal in just 2 of 12 more that had been set aside as poorer tests. It grew a conducting nitride in 2 of 10 that did, and only from 450 °C. Of 28 that gave an oxide, another nitride or nothing, it wrongly grew the conductor in 11 (4 with that crowding), and nothing in 14. With O₂ or O₃ as the only co-reactant, all 12 processes of Co, Cu, Ni and W really gave oxides, but it gave the metal in 7. It was off by a mean 122 K (23% of the absolute temperature; +89 K with its sign) in 11 lowest reported temperatures of growth, most of all on the nitrides, against 79 K for guessing their median. In 11 temperatures of decomposition, many only bounds and none on Cu or Ni, it was off by 264 K (51%; +264 K), or 135 K (26%; +84 K) with graphite, against 66 K. Those figures count as 650 °C the 2 that didn't grow below that, and the 7 that didn't decompose (1 with graphite).", "Against the tabulated enthalpies of 26 whole reactions of 12 precursors (halides, carbonyls and RuO₄), for each molecule of precursor, the mean absolute error was 1.57 eV (47% of the mean size) in rev-vdW-DF2, 1.59 (47%) in r²SCAN+rVV10, 1.94 (57%) in optB88-vdW and 1.76 (52%) in RPBE. Every one was too far uphill in every method, so the methods' spread doesn't show this error. VASP repeated three of them in all but RPBE, and was a further 0.05 to 0.36 eV uphill (2% to 13% of the error). In rev-vdW-DF2, 93 differences between them of over 0.3 eV (5.1 on average) were 15% off, and 95% had the right sign. So rev-vdW-DF2 missed our pass mark (0.5 eV and 15%). For 3 that burn two precursors' ligands, the mean absolute error was 5.53 eV (8.9% of the mean size) in rev-vdW-DF2, 4.46 (7.1%) in r²SCAN+rVV10, 5.67 (9.1%) in optB88-vdW and 4.88 (7.8%) in RPBE. So rev-vdW-DF2 missed our pass mark (the same).", "Against 15 barriers of small molecules on Ru, Rh, Ir and NiAl, derived from measurements (three are those of functionals that match molecular beams, one of them RPBE), the mean absolute error was 0.41 eV (46% of the mean size) in rev-vdW-DF2, 0.50 (55%) in r²SCAN+rVV10, 0.35 (39%) in optB88-vdW and 0.16 (18%) in RPBE. On average rev-vdW-DF2 put the 7 from the gas 0.56 eV (77%) too low, the 5 splittings on the surface 0.29 eV (31%) too low and the 3 recombinations 0.28 eV (22%) too high. In rev-vdW-DF2, 29 differences between them of over 0.2 eV (0.87 on average) were 58% off, and 86% had the right sign. So rev-vdW-DF2 missed our pass mark (0.2 eV and 25%, with differences under 50% off and 85% right in sign). RPBE met it. Trends between faces are barely tested. No measured case had a halogen, a precursor or a large ligand, or was on Mo or a silicide.", "Against 9 binding energies of H, O and small molecules on Ru, Rh and Ir, derived from measurements, the mean absolute error was 0.33 eV (29% of the mean size) in rev-vdW-DF2, 0.49 (43%) in r²SCAN+rVV10, 0.33 (29%) in optB88-vdW and 0.29 (25%) in RPBE. In rev-vdW-DF2, all of them were too strong. RPBE's error is mostly that of NH₃ and two alkanes, which it binds too weakly or not at all. In rev-vdW-DF2, 7 differences between them of over 0.2 eV (0.61 on average) were 25% off, and 100% had the right sign. So rev-vdW-DF2 missed our pass mark (0.2 eV and 25%, with differences under 50% off and 85% right in sign). Trends between faces are barely tested. No measured case had a halogen, a precursor or a large ligand, or was on Mo or a compound."], "this_network": {"fragments": 71, "steps": {"with a saddle": 117, "with an estimated top": 1}, "layers": 17}, "how_steps_are_given": "Each functional's list is the reaction energy and the barrier (electronic, in eV), and log10 of the rate constant per second at 200, 300 and 400 °C. All are for the bare face, and count from reactants that lie apart, so crowding changes them. A rate is the constant times each reactant's coverage, and a landing's is for one site at its dose's pressure. The bonds and the prefactor are rev-vdW-DF2's, and the prefactor goes with the electronic barrier at 300 °C. The lists of fastest steps rank only scissions, chosen transfers and desorption, and not additions or most other reverse steps, which may be faster.", "cycle": {"simulation": "rev-vdW-DF2's at 125 °C", "outcome": "unlimited growth", "its last cycle's balance for each Cu atom, to two figures, without traces but with side reactions, which an endless supply of gas can make huge": "0.5 [Cu(Me-amd)]2(g) → Cu(s) + 0.53 HMe-amd(g) + 0.47 CH3NC(CH3)NCH2(g)", "route": "One closed route along that cycle's net flows, for one unit of Cu. Others run beside it, so its net reaction needn't be the balance. On balance this route takes up no H2O.", "net": {"reaction": "1/2 [Cu(Me-amd)]2(g) → Cu(s) + 1/2 HMe-amd(g) + 1/2 CH3NC(CH3)NCH2(g)", "electronic energy, and free energy at 200, 300 and 400 °C with each gas at 1 bar, in eV": {"rev-vdW-DF2": [0.1, -0.41, -0.51, -0.61], "r²SCAN+rVV10": [0.01, -0.5, -0.6, -0.7], "optB88-vdW": [0.14, -0.37, -0.47, -0.57], "RPBE": [0.04, -0.48, -0.57, -0.67]}, "agreement": "The functionals agree on the sign at 300 °C, where they differ by up to 0.13 eV, or 24% of its mean size.", "by_other_methods": {"about": "Enthalpy at 298 K, partly from measurement. The gases and the solid's free atoms are in each method, in Gaussians, with rev-vdW-DF2's vibrations. The atoms condense by their elements' measured enthalpies of sublimation (CRC Handbook, 2000), and a compound forms from its elements in rev-vdW-DF2. It has no spin–orbit coupling, whose lowering of a heavy atom would put deposition further downhill. No rate or simulation uses it. Against the tabulated enthalpies of 12 reductions of gaseous halides and oxides by H₂, the mean absolute error was 0.46 eV (20% of the mean size) in ωB97M-V, 0.55 (23%) in ωB97M(2) and 0.35 (15%) in CCSD(T). So ωB97M-V missed our pass mark (0.5 eV and 15%). On the 26 reactions by which the slabs' methods were checked, the mean absolute error was 0.72 eV (21% of the mean size) in ωB97M-V, 0.85 (25%) in ωB97M(2) and 0.32 (9.4%) in CCSD(T). On the 3 that burn ligands, the mean absolute error was 1.68 eV (2.7% of the mean size) in ωB97M-V, 1.68 (2.7%) in ωB97M(2) and 0.32 (2.1%) in CCSD(T) (on the 1 that gave a value). No scored case had Rh or Ir.", "enthalpy_at_25_°C_eV": {"CCSD(T)": 0.49, "ωB97M-V": 0.08, "ωB97M(2)": 0.44}}}, "doses": [{"dose": "[Cu(Me-amd)]2", "sum": "1/2 [Cu(Me-amd)]2(g) → Cu(s) + 1/2 HMe-amd(g) + 1/2 CH3NC(CH3)NCH2(g)", "steps": [{"step": "[Cu(Me-amd)]2(g) → 2 Cu(Me-amd)*", "times": "1/2", "rev-vdW-DF2": [-1.47, 0.0, 3.7, 3.6, 3.6], "r²SCAN+rVV10": [-2.26, 0.0, 3.7, 3.6, 3.6], "optB88-vdW": [-1.63, 0.0, 3.7, 3.6, 3.6], "RPBE": [0.97, 0.97, -12.7, -10.7, -9.3]}, {"step": "Cu(Me-amd)* → Cu* + Me-amd*", "rev-vdW-DF2": [0.08, 0.15, 11.3, 11.5, 11.7], "r²SCAN+rVV10": [0.14, 0.2, 10.7, 11.0, 11.3], "optB88-vdW": [0.07, 0.13, 11.4, 11.6, 11.8], "RPBE": [-0.04, 0.13, 11.5, 11.7, 11.9], "bonds_at_the_saddle": "Cu–N 2.87 Å", "log10_prefactor": 12.8}, {"step": "Me-amd* → CH3NC(CH3)NCH2* + H*", "times": "1/2", "rev-vdW-DF2": [0.62, 1.21, 1.4, 3.4, 4.8], "r²SCAN+rVV10": [0.46, 1.18, 1.7, 3.6, 5.0], "optB88-vdW": [0.7, 1.29, 0.6, 2.7, 4.2], "RPBE": [0.85, 1.39, -0.5, 1.8, 3.4], "bonds_at_the_saddle": "C–H 1.85 Å", "log10_prefactor": 14.0}, {"step": "Me-amd* + H* → HMe-amd*", "times": "1/2", "rev-vdW-DF2": [-0.02, 0.79, 5.1, 6.5, 7.5], "r²SCAN+rVV10": [0.19, 0.92, 3.7, 5.3, 6.5], "optB88-vdW": [-0.05, 0.83, 4.6, 6.1, 7.2], "RPBE": [-0.26, 0.82, 4.7, 6.2, 7.3], "bonds_at_the_saddle": "N–H 1.51 Å", "log10_prefactor": 13.4}, {"step": "HMe-amd* → HMe-amd(g)", "times": "1/2", "rev-vdW-DF2": [1.0, 1.0, 7.5, 9.1, 10.3], "r²SCAN+rVV10": [1.24, 1.24, 4.8, 7.0, 8.4], "optB88-vdW": [1.09, 1.09, 6.5, 8.3, 9.6], "RPBE": [-0.1, 0.0, 13.0, 13.1, 13.1], "log10_prefactor": 17.9}, {"step": "CH3NC(CH3)NCH2* → CH3NC(CH3)NCH2(g)", "times": "1/2", "rev-vdW-DF2": [1.54, 1.54, 2.7, 5.4, 7.3], "r²SCAN+rVV10": [2.03, 2.03, -2.5, 1.1, 3.6], "optB88-vdW": [1.55, 1.55, 2.6, 5.3, 7.2], "RPBE": [0.09, 0.09, 13.0, 13.1, 13.1], "log10_prefactor": 19.0}, {"step": "Cu* → Cu(s)", "reaction_energy_eV": {"rev-vdW-DF2": -0.81, "r²SCAN+rVV10": -0.97, "optB88-vdW": -0.76, "RPBE": -0.7}}]}]}, "competing_reactions": {"fastest_steps_of_each_reactant_and_ligand": {"Cu(Me-amd)*": [{"step": "Cu(Me-amd)* → Cu* + Me-amd*", "values": "as above"}, {"step": "Cu(Me-amd)* + H* → Cu* + HMe-amd*", "note": "Its top is the highest of several saddles.", "rev-vdW-DF2": [0.05, 0.77, 6.0, 7.3, 8.3], "r²SCAN+rVV10": [0.33, 0.94, 4.1, 5.8, 7.0], "optB88-vdW": [0.02, 0.79, 5.6, 7.1, 8.1], "RPBE": [-0.3, 0.68, 6.8, 8.1, 8.9], "bonds_at_the_saddle": "Cu–N 1.99 Å, N–H 1.57 Å", "log10_prefactor": 14.1}, {"step": "Cu(Me-amd)* → Cu(CH3NC(CH3)NCH2)* + H*", "rev-vdW-DF2": [0.6, 1.01, 4.5, 6.0, 7.2], "r²SCAN+rVV10": [0.45, 1.03, 4.3, 5.9, 7.1], "optB88-vdW": [0.71, 1.06, 3.9, 5.6, 6.8], "RPBE": [0.49, 1.03, 4.2, 5.8, 7.0], "bonds_at_the_saddle": "C–H 1.79 Å", "log10_prefactor": 14.9}, {"step": "Cu(Me-amd)* → Cu(Me-amd)(g)", "rev-vdW-DF2": [3.0, 3.0, -11.6, -6.2, -2.5], "r²SCAN+rVV10": [3.62, 3.62, -18.2, -11.6, -7.1], "optB88-vdW": [3.09, 3.09, -12.6, -7.0, -3.2], "RPBE": [1.47, 1.47, 4.7, 7.2, 9.0], "log10_prefactor": 20.2}], "H2O*": [{"step": "H2O* + O* → 2 OH*", "rev-vdW-DF2": [-0.55, 0.0, 13.0, 12.9, 12.7], "r²SCAN+rVV10": [-0.78, 0.0, 13.0, 13.1, 13.0], "optB88-vdW": [-0.56, 0.0, 13.0, 12.9, 12.6], "RPBE": [-0.26, 0.08, 11.7, 11.7, 11.6], "bonds_at_the_saddle": "O–H 1.38 Å, H–O 1.11 Å", "log10_prefactor": 12.9}, {"step": "H2O* → H2O(g)", "rev-vdW-DF2": [0.31, 0.31, 11.7, 12.1, 12.3], "r²SCAN+rVV10": [0.44, 0.44, 10.2, 10.8, 11.3], "optB88-vdW": [0.32, 0.32, 11.5, 11.9, 12.2], "RPBE": [-0.04, 0.0, 13.0, 13.1, 13.1], "log10_prefactor": 14.8}, {"step": "Me-amd* + H2O* → HMe-amd* + OH*", "rev-vdW-DF2": [-0.01, 0.11, 10.2, 10.2, 10.2], "r²SCAN+rVV10": [-0.09, 0.05, 10.9, 10.8, 10.7], "optB88-vdW": [-0.03, 0.11, 10.2, 10.2, 10.2], "RPBE": [0.05, 0.41, 7.0, 7.6, 8.0], "bonds_at_the_saddle": "O–H 1.14 Å, N–H 1.37 Å", "log10_prefactor": 11.2}], "Me-amd*": [{"step": "Me-amd* + H2O* → HMe-amd* + OH*", "values": "as above"}, {"step": "Me-amd* → CH3NC(CH3)NCH2* + H*", "values": "as above"}]}, "the_precursor_alone": {"about": "One dose and purge of the precursor on the clean face at 400 °C, in rev-vdW-DF2's simulation.", "gases_given_off_less_taken_up_per_nm2": {"CH3NC(CH3)NCH2(g)": 120000, "[Cu(Me-amd)]2(g)": -120000, "HMe-amd(g)": 120000, "H2(g)": 2400, "CH3CHNCH3(g)": 78, "HCN(g)": 76, "CH3NCCH2(g)": 0.046}, "left_on_each_nm2": {"CN*": 2.0}, "one_of_its_routes": "[Cu(Me-amd)]2(g) → 2 Cu(s) + HMe-amd(g) + CH3NC(CH3)NCH2(g)", "steps": [{"step": "[Cu(Me-amd)]2(g) → 2 Cu(Me-amd)*", "values": "as above"}, {"step": "Cu(Me-amd)* → Cu* + Me-amd*", "times": "2", "values": "as above"}, {"step": "Me-amd* → CH3NC(CH3)NCH2* + H*", "values": "as above"}, {"step": "Me-amd* + H* → HMe-amd*", "values": "as above"}, {"step": "HMe-amd* → HMe-amd(g)", "values": "as above"}, {"step": "CH3NC(CH3)NCH2* → CH3NC(CH3)NCH2(g)", "values": "as above"}, {"step": "Cu* → Cu(s)", "times": "2", "values": "as above"}]}, "by_thermodynamics": {"about": "Each reactant's most favourable overall reaction by itself or with the film, whatever its rate, among the calculated solids and this network's gases, by rev-vdW-DF2's free energy at 300 °C.", "[Cu(Me-amd)]2": {"reaction": "[Cu(Me-amd)]2(g) → 2 Cu(s) + 7/2 C(s) + 2 N2(g) + 9/2 CH4(g)", "electronic energy, and free energy at 200, 300 and 400 °C with each gas at 1 bar, in eV": {"rev-vdW-DF2": [-3.66, -7.67, -8.4, -9.12], "r²SCAN+rVV10": [-4.01, -8.01, -8.75, -9.47], "optB88-vdW": [-3.77, -7.77, -8.5, -9.22], "RPBE": [-4.33, -8.33, -9.06, -9.79]}, "agreement": "The functionals agree on the sign at 300 °C, where they differ by up to 0.66 eV, or 8% of its mean size."}, "H2O": "none"}, "decomposition_in_the_gas": {"method": "Single points in Gaussian bases in our DFT code, on PBE0-D3(BJ) structures, for the single steps that a search with the learned potential OrbMol-v2 found likeliest. Saddles have transition-state theory's rates, and bonds that break without one a ceiling, from rejoining at every collision. The rates are for 10 Pa of the vapour in 100 Pa of N2, and are forward ones alone, so less is lost where the products rejoin. Surfaces, chains and routes of several steps aren't counted, and can be far faster. Against 5 measured rates of silanes' and aluminium alkyls' eliminations at high pressure, the rates were off by a mean factor of 18.1 in ωB97M-V, 19.8 in PBE0-D3(BJ) and 86.0 in r²SCAN-D4. As free-energy barriers, in ωB97M-V, 8 differences between them of over 0.2 eV (0.68 on average) were 29% off, and 100% had the right sign. So ωB97M-V missed our pass mark (tenfold, with differences under 50% off and 85% right in sign). No transition metal's rate was checked, nor the slowing at low pressure. These rates aren't in the simulation.", "[Cu(Me-amd)]2": {"fastest_at_400_°C": "Cu(Me-amd) → CuH + CH3NC(CH3)NCH2", "doubts": ["These are the rates of the route through single Cu(Me-amd) alone, and neither the vapour's rate nor a ceiling on it: at 300 °C it's mostly oligomers, which may decompose far faster by themselves."], "log10 of the calculated channels' forward rate per second at 200, 300 and 400 °C": {"ωB97M-V": [-14.0, -7.5, -3.3], "PBE0-D3(BJ)": [-16.1, -9.0, -4.3], "r²SCAN-D4": [-18.1, -10.8, -6.0], "ωB97M(2)": [-18.1, -10.6, -5.7], "CCSD(T)": [-17.8, -10.3, -5.5]}, "notes_on_the_results": {"doubts": ["The splitting of Cu2(Me-amd)2 isn't counted as decomposition. In ωB97M-V, under 0.1% of the formula units in 10 Pa are single Cu(Me-amd) at 100 °C, and under 0.1% at 400 °C. The total lacks their reactions with each other, and the oligomers' own channels."]}}, "H2O": {"fastest_at_400_°C": "H2O → OH + H", "log10 of a ceiling on the calculated channels' forward rate per second at 200, 300 and 400 °C": {"ωB97M-V": [-45.4, -36.0, -29.4], "PBE0-D3(BJ)": [-44.1, -35.0, -28.5], "r²SCAN-D4": [-44.1, -34.9, -28.5], "ωB97M(2)": [-45.7, -36.3, -29.6], "CCSD(T)": [-45.7, -36.3, -29.6]}}}}, "simulated_growth": {"about": "Simulated every 25 °C. Growth is the metal's atoms a nm² in the last cycle, and counts from 0.15. It's unlimited, as in chemical vapour deposition, if it's over 30 or if a dose of the precursor by itself still deposits over a quarter as much after 200 to 1,900 s of it, on the shared steps, which lack any traps or routes that this cycle's add. That deposit may then still be changing, by tenfold or more. What one reactant deposits otherwise is named at about that share, and etching is a net loss of the metal. Such rates assume an endless supply of gas. Self-limited growth needn't be saturated, since the cycle may clear the residues that stop a reactant by itself. A window is where growth is self-limited, the metal's share of the deposit is within 9 at.% of the film's, the precursor doesn't go on depositing with its residues, and no foreign solid is named. One is named only if it's favoured at the end of every dose (in unlimited growth, of the precursor's), among the elements and the incomplete set of compounds, nearly all binary, that were calculated. The face also has to hold over one atom a nm² of each of its foreign elements, even if only in whole ligands, so a solid may be favoured within a window too. Of several, the one that gains most for each of its atoms is named, though another may be more stable. All four functionals put every checked deposition from a halide, a carbonyl or RuO4 too far uphill, by about half of its enthalpy's mean size, so a lack of growth, or etching, may be false even where they agree.", "doubt": "As the precursor lands, a ligand already lets go of much of its hold on the metal, so its binding includes that, and its first barriers aren't those of the whole molecule. Whether a search finds such a form is partly chance, and can make similar precursors' binding differ by over 2 eV. The precursor's carbon has no sink in the model's main runs, so any that stays shuts the face, and limits the growth by assumption. A lack of deposition by the precursor alone, or a window's upper end, is therefore no sign that it's stable. In the other limit, if its carbon can also become graphite with no barrier, which may be too easy, the precursor alone first goes on depositing at 125 °C in rev-vdW-DF2. Only bare C atoms and chains become graphite, so any other fragments can jam the face, and delay that by over 100 K.", "rev-vdW-DF2": {"outcomes": {"50 to 100 °C": "no growth of Cu", "125 to 375 °C": "unlimited growth", "400 to 525 °C": "unlimited growth, with solid C favoured", "550 to 650 °C": "unlimited growth"}, "°C": [100, 150, 200, 250, 300, 350, 400], "Cu in a cycle": [0.074, 7.4, 160, 2300, 24000, 120000, 240000], "Cu from the precursor alone, with no sink for its carbon": [0.11, 6.2, 170, 2400, 23000, 120000, 240000], "Cu from the precursor alone, if its residues can form solids, and its carbon graphite, with no barrier": [0.11, 6.2, 170, 2400, 23000, 120000, 240000], "still_changing_in_the_last_cycle": "75 and 125 °C", "earlier_cycles_that_did_grow_where_the_last_doesn't,_if_ten_or_more": {"75 °C": 39, "100 °C": 41}, "C left in broken ligands by its first dose": [0.28, 2.1, 1.2, 0.32, 0.34, 1.1, 2.0], "at_100_°C_where_the_cycles_give_no_growth": {"left_on_each_nm2": {"O*": 3.2, "CH3NC(CH3)NC*": 2.7, "Me-amd*": 0.058}, "most_limiting_step": "Me-amd* → CH3NC(CH3)NCH2* + H*, in the dose and purge of [Cu(Me-amd)]2. Its barrier on the bare face is 1.21 eV. Made ten times faster both ways, it raises the growth a few cycles later from 0.074 to 0.42, the most of 6 tried that pile up no residue. Over the last 20 of 200 more cycles the mean growth is 1.4 with that haste, and 0.077 without."}}, "r²SCAN+rVV10": {"outcomes": {"50 °C": "no growth of Cu, with solid CuO favoured", "75 °C": "unlimited growth, with solid CuO favoured", "100 to 375 °C": "unlimited growth", "400 to 650 °C": "unlimited growth, with solid C favoured"}, "°C": [100, 150, 200, 250, 300, 350, 400], "Cu in a cycle": [1.7, 28, 72, 1900, 34000, 170000, 240000], "Cu from the precursor alone, with no sink for its carbon": [1.7, 37, 81, 1800, 33000, 170000, 240000], "Cu from the precursor alone, if its residues can form solids, and its carbon graphite, with no barrier": [1.7, 37, 81, 1800, 33000, 170000, 240000], "still_changing_in_the_last_cycle": "150 °C", "earlier_cycles_that_did_grow_where_the_last_doesn't,_if_ten_or_more": {"50 °C": 11}, "C left in broken ligands by its first dose": [0.32, 1.7, 4.7, 1.5, 1.5, 2.0, 4.1], "at_50_°C_where_the_cycles_give_no_growth": {"left_on_each_nm2": {"O*": 5.0, "Me-amd*": 3.5, "CH3NC(CH3)NC*": 0.054}, "most_limiting_step": "None was confirmed. Making HMe-amd* → HMe-amd(g) ten times faster both ways raises the growth a few cycles later from 0.046 to 0.083, the most of 6 tried that pile up no residue, but that gain fades. Over the last 20 of 200 more cycles the mean growth is 0.047 with that haste, and 0.045 without. No other step was followed so long."}}, "optB88-vdW": {"outcomes": {"50 to 75 °C": "no growth of Cu, with solid CuO favoured", "100 °C": "unlimited growth, with solid CuO favoured", "125 to 400 °C": "unlimited growth", "425 to 500 °C": "unlimited growth, with solid C favoured", "525 to 650 °C": "unlimited growth"}, "°C": [100, 150, 200, 250, 300, 350, 400], "Cu in a cycle": [0.33, 2.5, 30, 490, 5600, 36000, 160000], "Cu from the precursor alone, with no sink for its carbon": [0.13, 1.8, 30, 490, 5600, 36000, 160000], "Cu from the precursor alone, if its residues can form solids, and its carbon graphite, with no barrier": [0.13, 1.8, 30, 490, 5600, 36000, 160000], "still_changing_in_the_last_cycle": "100 to 125 and 175 to 225 °C", "earlier_cycles_that_did_grow_where_the_last_doesn't,_if_ten_or_more": {"50 °C": 35, "75 °C": 48}, "C left in broken ligands by its first dose": [0, 0.39, 0.29, 0.1, 0.036, 0.19, 0.43], "at_75_°C_where_the_cycles_give_no_growth": {"left_on_each_nm2": {"O*": 8.9, "Me-amd*": 3.5}, "most_limiting_step": "Me-amd* → CH3NC(CH3)NCH2* + H*, in the dose and purge of H2O. Its barrier on the bare face is 1.29 eV. Made ten times faster both ways, it raises the growth a few cycles later from 0.036 to 0.32, the most of 6 tried that pile up no residue. Over the last 20 of 200 more cycles the mean growth is 0.32 with that haste, and 0.036 without."}}, "RPBE": {"outcomes": {"50 to 400 °C": "no growth of Cu", "425 to 650 °C": "unlimited growth"}, "°C": [100, 150, 200, 250, 300, 350, 400], "Cu in a cycle": [0, 0, 0, 0, 0, 0.012, 0.12], "Cu from the precursor alone, with no sink for its carbon": [0, 0, 0, 0, 0, 0.012, 0.12], "Cu from the precursor alone, if its residues can form solids, and its carbon graphite, with no barrier": [0, 0, 0, 0, 0, 0.012, 0.12], "C left in broken ligands by its first dose": [0, 0, 0, 0, 0, 0, 0], "at_400_°C_where_the_cycles_give_no_growth": {"left_on_each_nm2": {}, "most_limiting_step": "Cu(Me-amd)(g) → Cu(Me-amd)*, in the dose and purge of [Cu(Me-amd)]2. Its barrier on the bare face is 0.00 eV. Made ten times faster both ways, it raises the growth a few cycles later from 0.12 to 0.35, the most of 7 tried that pile up no residue. Over the last 20 of 200 more cycles the mean growth is 0.35 with that haste, and 0.12 without."}}, "rev-vdW-DF2, if every adsorbate crowds every other": {"50 to 125 °C": "no growth of Cu", "150 to 375 °C": "unlimited growth", "400 to 525 °C": "unlimited growth, with solid C favoured", "550 to 650 °C": "unlimited growth"}}, "one_simulated_cycle": {"about": "Cycle 100 of rev-vdW-DF2's simulation at 125 °C, on each nm². Only the largest amounts are given.", "doses": [{"dose": "[Cu(Me-amd)]2", "gases_given_off_less_taken_up": {"[Cu(Me-amd)]2(g)": -0.33, "CH3NC(CH3)NCH2(g)": 0.29, "HMe-amd(g)": 0.25, "H2O(g)": 0.012}, "left_after_its_purge": {"O*": 3.3, "CH3NC(CH3)NC*": 2.3, "CN*": 0.41, "Me-amd*": 0.12}}, {"dose": "H2O", "gases_given_off_less_taken_up": {"HMe-amd(g)": 0.099, "H2O(g)": -0.034, "CH3NC(CH3)NCH2(g)": 0.019}, "left_after_its_purge": {"O*": 3.3, "CH3NC(CH3)NC*": 2.3, "CN*": 0.42}}], "atoms_still_piling_up_in_each_cycle": {"O": 0.022}}, "simulated_window_up_to_400_°C": {"rev-vdW-DF2": "none", "r²SCAN+rVV10": "none", "optB88-vdW": "none", "RPBE": "none", "agreement": "No functional has one.", "rev-vdW-DF2, if every adsorbate crowds every other": "none"}}